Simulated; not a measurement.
{"material": "Zr₂Ni on 6H-SiC(0001)", "family": "contacts to silicon carbide", "design": {"semiconductor": "6H-SiC", "face": "(0001)", "contact": "Zr2Ni"}, "name": "Zr₂Ni on 6H-SiC(0001)", "semiconductor": "6H-SiC", "semiconductor_face": "(0001)", "contact": "Zr2Ni", "contact_structure": "relaxed from COD 1539772", "contact_space_group": "I4/mcm", "spin": "none, so any magnetic order is left out", "terminating_element": null, "segregated_element": null, "method": "Periodic cells of alternating semiconductor and contact, each with two interfaces and its own orientation of the contact, which takes the strain. The learned potential PET-MAD chose each cell's endings and arrangement. Our DFT code then relaxed all but the semiconductor's middle in r²SCAN (PAW, 480 eV). A barrier joins r²SCAN's Fermi level to the bulk's HSE06 band edges through the electrostatic potential in that middle, with spin–orbit coupling in the valence edge. It is the named face's, and the interface energy is the mean of that face's and the opposite one's. The interface energy is against the bulk semiconductor and the strained contact, whose strain energy is the learned potential's, at the chemical potentials given, which are in the middle of any range that is left free, and against the pure element for any added atoms. That with no reservoir has each cell at the potentials that favour it least, of those that the two crystals allow. A relaxation has settled once its forces are under 0.12 eV/Å and the next step promises under 0.03 eV, or once they are under 0.35 eV/Å and two steps have gained under 0.03 eV.", "check_against_measurements": {"summary": "This method failed its comparison with measurements on such contacts. Against 8 published barriers of cleanly laid or reacted contacts on bare 6H-SiC, it was 0.39 eV off (root mean square), and 0.18 eV too high on average. Seven more, on oxygen-covered 3C-SiC, were 0.71 eV too low. Over all 15, the difference between two contacts was 0.51 eV off, which is worse than the 0.41 eV of predicting none, and had the right sign in only 12 of 23 pairs that differ by 0.2 eV or more. Most compounds, and interface energies, are unchecked. The calculated gaps are 0.11 to 0.14 eV under the measured ones in Hara's thesis (Kyoto University). So these values are this method's, and aren't known to be a real contact's.", "properties": {}}, "notes": ["with one cell, the barrier is that of the arrangement found, and another search could give a different one", "on this polar face the barrier is rough, as the potential's slope in the semiconductor's middle is followed in a straight line to the face", "every interface is clean and at 0 K; the search lets the outer 3 to 4 Å of each crystal mix, which for a reactive metal can take up most or all of the contact, as that may be only 11 Å thick", "the search is short and can miss the lowest arrangement, and the barriers have no image lowering or band bending", "the k-mesh is shifted to leave out the zone's centre, so states at a band's very edge aren't sampled; a negative barrier means that the Fermi level lies in the band, and its size is rough", "VASP supplied the band edges' small steps from the k-mesh to the true extrema, and the spin–orbit shift", "the search could add or remove outer atoms, so the element that meets the contact needn't be the one that usually ends this face"], "electron_barrier_eV": 0.48, "hole_barrier_eV": 2.43, "hse06_band_gap_eV": 2.91, "interface_energy_J_per_m2": 0.5, "interface_energy_with_no_reservoir_J_per_m2": 0.77, "values_are": "means over the cells", "cells_without_a_result": 0, "barrier_standard_error_eV": 0.27, "barrier_standard_error_is": "from the 0.27 eV by which such a contact's cells usually scatter", "chemical_potentials_against_the_elements_eV": {"Si": -0.36, "C": -0.36, "Zr": -0.23, "Ni": -0.47}, "cells": [{"contact_face": "(110)", "contact_strains_percent": [1.6, 0.9], "area_angstrom2": 24.6, "formula": "C22Ni7Si23Zr12", "electron_barrier_eV": 0.48, "hole_barrier_eV": 2.43, "interface_energy_J_per_m2": 0.5, "rough_electron_barrier_at_the_opposite_face_eV": 1.93, "k_mesh": [6, 6, 1], "largest_force_eV_per_angstrom": 0.042, "relaxation_settled": true, "thickest_mixed_layer_angstrom": 0.3, "contact_atoms": 19, "contact_atoms_over_3.6_angstrom_from_the_semiconductors": 11, "structure_from_the_learned_potential": {"lattice_angstrom": [[0.0, 5.329, 0.0], [-4.615, -2.664, 0.0], [-0.379, 1.552, 33.12]], "species": ["Zr", "Zr", "Zr", "Ni", "Ni", "Zr", "Si", "Si", "C", "C", "C", "Si", "Si", "Si", "C", "C", "C", "Si", "Si", "Si", "C", "C", "C", "Si", "Si", "Si", "C", "C", "C", "Si", "Si", "Si", "C", "C", "C", "Si", "Si", "Si", "C", "C", "C", "Si", "Si", "Si", "C", "C", "C", "Si", "Si", "Si", "Ni", "C", "Zr", "Zr", "Zr", "Ni", "Ni", "Zr", "Zr", "Zr", "Zr", "Ni", "Ni", "Zr"], "cartesian_positions_angstrom": [[-2.31, 0.456, -13.614], [-3.836, 3.097, -13.614], [-0.764, 3.111, -12.119], [-0.774, 0.444, -11.199], [-3.078, -0.898, -11.199], [-3.072, 1.775, -10.229], [-0.118, 1.973, -9.697], [-1.424, 4.242, -9.696], [-3.078, 1.777, -7.914], [-0.008, 1.783, -7.834], [-1.538, 4.43, -7.835], [-3.077, 0.029, -7.255], [-4.591, 2.65, -7.254], [-1.572, 2.645, -7.226], [-3.076, 0.003, -5.351], [0.002, 0.0, -5.35], [-1.543, 2.662, -5.336], [0.002, 1.776, -4.724], [-1.539, 4.442, -4.724], [-3.079, 1.776, -4.72], [0.0, 1.776, -2.831], [-1.538, 4.441, -2.831], [-3.077, 1.776, -2.831], [-1.538, 0.888, -2.204], [-3.077, -1.776, -2.204], [0.0, 3.553, -2.204], [-1.538, 0.888, -0.317], [-3.077, -1.776, -0.317], [0.0, 3.553, -0.317], [-3.077, 0.0, 0.314], [0.0, 0.0, 0.314], [-1.538, 2.664, 0.314], [-3.077, 0.0, 2.206], [0.0, 0.0, 2.206], [-1.538, 2.664, 2.206], [-1.538, 0.888, 2.831], [-3.077, -1.776, 2.831], [0.0, 3.553, 2.831], [-1.54, 0.892, 4.732], [-3.078, -1.777, 4.729], [0.003, 3.55, 4.733], [0.002, 1.772, 5.348], [-1.538, 4.442, 5.33], [-3.079, 1.78, 5.348], [-1.524, 4.451, 7.203], [-3.088, 1.788, 7.266], [-4.612, -0.903, 7.266], [-3.077, 0.005, 7.826], [-1.534, 2.664, 7.828], [-0.019, 5.319, 7.901], [-1.872, 4.254, 9.428], [-0.216, 5.202, 9.78], [-2.795, 1.835, 10.232], [-4.432, -0.667, 10.236], [-1.152, 4.664, 11.824], [-3.486, 0.629, 12.563], [-1.198, 1.995, 12.564], [-3.471, 3.324, 13.446], [-1.913, 0.653, 14.922], [-0.388, 3.34, 14.923], [-3.451, 3.33, 16.442], [-1.144, 1.998, 17.216], [-3.452, 0.666, 17.216], [-1.145, 4.662, 17.965]]}, "structure_relaxed_in_r2scan": {"lattice_angstrom": [[0.0, 5.329, 0.0], [-4.615, -2.664, 0.0], [-0.35, 1.582, 33.072]], "species": ["Zr", "Zr", "Zr", "Ni", "Ni", "Zr", "Si", "Si", "C", "C", "C", "Si", "Si", "Si", "C", "C", "C", "Si", "Si", "Si", "C", "C", "C", "Si", "Si", "Si", "C", "C", "C", "Si", "Si", "Si", "C", "C", "C", "Si", "Si", "Si", "C", "C", "C", "Si", "Si", "Si", "C", "C", "C", "Si", "Si", "Si", "Ni", "C", "Zr", "Zr", "Zr", "Ni", "Ni", "Zr", "Zr", "Zr", "Zr", "Ni", "Ni", "Zr"], "cartesian_positions_angstrom": [[-2.301, 0.446, -13.58], [-3.848, 3.114, -13.581], [-0.769, 3.11, -12.124], [-0.77, 0.445, -11.218], [-3.077, -0.888, -11.221], [-3.078, 1.776, -10.25], [-0.098, 1.946, -9.693], [-1.445, 4.27, -9.693], [-3.076, 1.776, -7.919], [-0.01, 1.786, -7.833], [-1.535, 4.427, -7.833], [-3.077, 0.024, -7.257], [-4.594, 2.651, -7.258], [-1.568, 2.647, -7.224], [-3.075, 0.003, -5.348], [0.003, -0.0, -5.348], [-1.543, 2.662, -5.331], [0.002, 1.776, -4.727], [-1.538, 4.442, -4.727], [-3.079, 1.775, -4.72], [0.0, 1.776, -2.831], [-1.538, 4.441, -2.831], [-3.077, 1.776, -2.831], [-1.538, 0.888, -2.204], [-3.077, -1.776, -2.204], [0.0, 3.553, -2.204], [-1.538, 0.888, -0.317], [-3.077, -1.776, -0.317], [0.0, 3.553, -0.317], [-3.077, 0.0, 0.314], [0.0, 0.0, 0.314], [-1.538, 2.664, 0.314], [-3.077, 0.0, 2.206], [0.0, 0.0, 2.206], [-1.538, 2.664, 2.206], [-1.538, 0.888, 2.831], [-3.077, -1.776, 2.831], [0.0, 3.553, 2.831], [-1.545, 0.89, 4.727], [-3.082, -1.78, 4.726], [-0.002, 3.546, 4.728], [-0.005, 1.77, 5.35], [-1.543, 4.439, 5.33], [-3.084, 1.775, 5.352], [-1.531, 4.446, 7.193], [-3.098, 1.774, 7.262], [-4.628, -0.906, 7.257], [-3.089, -0.01, 7.86], [-1.55, 2.66, 7.853], [-0.028, 5.316, 7.905], [-1.875, 4.232, 9.466], [-0.239, 5.202, 9.791], [-2.818, 1.849, 10.298], [-4.41, -0.71, 10.314], [-1.114, 4.679, 11.876], [-3.435, 0.657, 12.609], [-1.15, 2.017, 12.605], [-3.432, 3.34, 13.463], [-1.854, 0.668, 14.937], [-0.336, 3.384, 14.941], [-3.407, 3.363, 16.449], [-1.107, 2.026, 17.202], [-3.415, 0.699, 17.21], [-1.109, 4.697, 17.947]]}}], "notes_on_the_results": {"notes": ["the search could add or remove atoms at the chemical potentials given, as if from a reservoir, and the interface energy includes what that gained; had the two crystals been their only source, with pure elements left over, the same cells would give 0.77 J/m², or less if those elements reacted in turn"]}, "run_times": ["structure search with the learned potential PET-MAD, 3 runs (64 to 139 atoms): 495 to 783 s each on 16 vCPUs (AMD EPYC).", "r²SCAN relaxation in our DFT code (64 atoms): 75 s on 16 vCPUs (AMD EPYC).", "r²SCAN single point in our DFT code (64 atoms): 141 s on 16 vCPUs (AMD EPYC)."]}